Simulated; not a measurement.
{"formula": "Y2SiO5", "space_group": "C2/c", "property": "point defect", "of": {"defect": "interstitial Si"}, "method": {"name": "HSE06 supercell at one k-point, with the atoms relaxed from where r²SCAN left them after a search in PBEsol, and corrected for its size, with r²SCAN's changes of energy in a larger supercell of 192 atoms", "program": "VASP 6.6.1, with our DFT code for the band gap and the permittivities, and pydefect 0.10.1 for the correction", "known_error": "This sort of defect wasn't checked systematically, but donors' levels deeper than 0.1 eV were 0.3 eV from measured ones on average, and anion vacancies' 0.5 eV; those tests had no larger supercell and no relaxation in the hybrid."}, "notes": ["Charges from +4 to −2 were calculated, in a supercell of 96 atoms whose images lie 10.4 Å apart. There, at one mean-value k-point, away from Γ, VASP relaxed 73 defect structures with PBEsol, and then, with r²SCAN, the best at each charge that the defect held. A relaxation stops, often at its first step in the second functional, once it is predicted to gain under 4 meV more in the first or 8 meV in the second, and that gain is counted. One that runs out of steps may have up to 50 meV left. The size correction (after Kumagai and Oba) uses a static permittivity of 10.0 to 12.0 by axis.", "Each charge's spin was chosen in PBEsol, at a k-point that splits degenerate levels, so a higher one may be the true one. Only its likeliest places were calculated, so a lower one may have been missed. Only the nearest neighbours are listed, so longer bonds may be left out.", "The remaining notes are on the crystal's structure and ground state.", "The gap in r²SCAN is typically 20 to 30% too narrow, by our tests."], "caution": "Some of these results are doubtful; see the notes after them.", "structure": {"cell": {"a": 14.431, "b": 6.739, "c": 10.426, "beta": 122.2}, "sites": [["Y", "8f", 0.0367, 0.2446, 0.4653], ["Y", "8f", 0.1416, 0.1234, 0.8352], ["Si", "8f", 0.1814, 0.4094, 0.3075], ["O", "8f", 0.0178, 0.0954, 0.8974], ["O", "8f", 0.0898, 0.4978, 0.1415], ["O", "8f", 0.1191, 0.2133, 0.3206], ["O", "8f", 0.2036, 0.1466, 0.6751], ["O", "8f", 0.2005, 0.4319, 0.9371]], "relaxed_in": "r²SCAN", "starting_structure": "a measured one from the Crystallography Open Database"}, "values": {"host_band_gap_eV": 6.5, "stable_charges": [4, 2, 0, -2], "transition_levels": [{"charges": "+4/+2", "above_valence_band_eV": 3.07, "below_conduction_band_eV": 3.43}, {"charges": "+2/0", "above_valence_band_eV": 4.59, "below_conduction_band_eV": 1.91}, {"charges": "0/-2", "above_valence_band_eV": 5.24, "below_conduction_band_eV": 1.26}]}, "ground_state": {"method": "r²SCAN", "program": "our DFT code", "energy_above_hull_meV_per_atom": 0, "magnetic_order": "none"}, "notes_on_the_results": {"notes": ["VASP then relaxed the perfect cell and seven of the defect's structures in HSE06, on the same lattice. The perfect cell's atoms moved by up to 0.06 Å, which gained 0.08 eV, and the defect's structures were given the same moves beforehand. The valence-band top is the perfect cell's highest level, moved by r²SCAN's step from its k-point to the true top. The gap of 6.50 eV is HSE06's by our DFT code on r²SCAN's structure, less the 0.01 eV by which relaxing narrowed it at the cell's k-point.", "With r²SCAN, VASP also relaxed the states that are stable or nearly so in a larger supercell, of 192 atoms whose images lie 13.5 Å apart, and corrected them likewise. That changed their energies by +0.10 eV at +4, −0.01 eV at +3, −0.01 eV at +2, +0.06 eV at +1, +0.03 eV at 0, −0.03 eV at −1 and −0.12 eV at −2. HSE06 wasn't run in that cell, and its energies at those charges are given the same changes.", "As the Fermi level rises through the gap, the defect's charge goes from +4 to +2, then 0, then −2. (+4/+2) lies 3.07 eV above the valence-band top and 3.43 eV below the conduction-band bottom. It takes more than one electron at once (negative U), and there the charge +3 lies 0.68 eV higher. (+2/0) lies 4.59 eV above the valence-band top and 1.91 eV below the conduction-band bottom. It takes more than one electron at once (negative U), and there the charge +1 lies 0.67 eV higher. (0/−2) lies 5.24 eV above the valence-band top and 1.26 eV below the conduction-band bottom. It takes more than one electron at once (negative U), and there the charge −1 lies 0.35 eV higher.", "Counting from the valence-band top, the study from r²SCAN's energies, in HSE06's gap of 6.51 eV on r²SCAN's structure, has (+4/+2) at 3.07 eV; (+2/0) at 4.46 eV; (0/−2) at 5.24 eV.", "At a charge of +2, it has 3 O at 1.65 to 1.79 Å, and one Y atom has moved 1.5 Å away from it. At a charge of 0, it has 2 O at 1.77 to 1.88 Å, and one O atom has moved 0.9 Å away from it. At a charge of +4, it has 4 O at 1.61 to 1.70 Å, and one Y atom has moved 1.2 Å away from it. At a charge of −2, it has 2 O at 2.04 to 2.19 Å and 1 Si at 2.48 Å.", "The defect's own relaxation in HSE06 gained 0.10 eV at +4, 0.08 eV at +3, 0.05 eV at +2, 0.05 eV at +1, 0.06 eV at 0, 0.07 eV at −1 and 0.05 eV at −2.", "The following capture's numbers are only for information, and aren't settled, since one of its two states isn't counted as stable. At a charge of −2 the defect can capture a hole from the valence-band top, which frees 4.89 eV. The atoms then rearrange, by 14.7 amu^½ Å in mass-weighted distance, and give 1.12 eV to phonons, so the emission peaks at 3.77 eV. Of that relaxation, 0.36 eV is the correction for the cell's size, mostly for the ions' polarisation beyond it. The motion and its forces are only those within the cell. An atom moves by 1.5 Å or more, so that distance is too long if a like site lies nearer. By the forces that set off that motion, the phonons' mean energy is 55 meV, and so the Huang–Rhys factor is 20. That makes the band 0.59 eV wide at half its height in the cold, and 0.66 eV at 300 K. The two states' parabolas cross 3.2 eV up, which is the classical barrier to capture without light. Any error in HSE06's gap passes into these energies. This capture is at the level (−1/−2), 4.89 eV above the valence-band top and 1.61 eV below the conduction-band bottom. That isn't among the levels above, since the state at a charge of −1 misses being stable by 0.35 eV where it comes nearest. In that state, with one unpaired electron and 42% of the atoms' spin on one Si, it has 1 O at 1.83 Å, and 2 O atoms have moved 0.7 to 0.8 Å away from it.", "At a charge of −2 at least one starting structure didn't settle, or rearranged the whole cell, and is left out.", "HSE06 often makes so wide a gap too narrow, by a few tenths of an eV or, in the widest, by over 2 eV, so levels may lie further from one edge or both than is given, and one just inside the true gap may be missed."]}, "run_times": {"this_property": ["Our DFT code, r²SCAN single point (32 atoms, 30 k-points): 17 s on 4 vCPUs (Intel Xeon 6975P-C).", "Our DFT code, HSE06 single point with band energies (32 atoms, 16 k-points, bands at 4 k-points): 2.1 min on 16 vCPUs (AMD EPYC).", "Our DFT code, r²SCAN single point with band energies (32 atoms, 60 k-points, bands at 4 k-points): 10 s on 16 vCPUs (AMD EPYC).", "Our DFT code, r²SCAN DFPT Γ-point phonons, permittivity and Born charges with their ground state (32 atoms, 30 k-points, further k-points of its own for the field's response): 86 s on 16 vCPUs (AMD EPYC).", "pydefect, finite-size charge corrections, 78 runs: 2 to 3 s each on 4 vCPUs, summing to 3.0 min.", "Its runs, timed or not, include those on the perfect crystal, and the semilocal search for the defect's structures."]}}